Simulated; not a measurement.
{"material": "amorphous Sr₀.₉Lu₀.₁O₁.₀₅ on 4H-SiC", "family": "amorphous insulators on GaN and silicon carbide", "design": {"channel": "4H-SiC", "host": "Sr", "guest": "Lu", "share": 0.1, "nitrogen": 0}, "what": "one periodic stack of amorphous Sr₀.₉Lu₀.₁O₁.₀₅ and 4H-SiC(0001), with two interfaces", "formula": "Lu4Sr40C120H24O58Si120", "method": "Quenched from the melt with the learned potential PET-MAD, and partly relaxed in r²SCAN with the channel's inner planes held. The barriers use this stack's line-up, HSE06 edges for the channel, and dielectric-dependent PBE0 edges for the vibrating glass. The channel is two mirrored halves, whose backs are capped with hydrogen and face each other across a gap.", "check_against_measurements": {"summary": "Barriers for holes were compared with 18 photoemission values from three groups, mostly of simple oxides on GaN. A change of insulator within one group's values was 0.63 eV off, against 1.03 eV for predicting no change, but among the metal oxides alone it was hardly better than predicting no change. Barriers for electrons failed the same check (1.6 eV off, no better than no change), and oxynitrides, the interface's own dipole and the other properties are unchecked.", "properties": {"barrier for holes": {"bar": "missed, with an error in a change of 0.63 eV, where 0.5 was allowed and predicting no change gives 1.03", "least_change_taken_as_resolved": "0.65 eV"}}, "failed": {"barrier for electrons": "an error in a change of 1.63 eV, against a bar of 0.50 and 1.60 for predicting no change"}}, "known_limit": "Against 12 measured cases on GaN and SiC, ten of this method's conduction edges were within about 0.8 eV, as often high as low. MgO's was about 3 eV too low, and that of an oxide of Al and Ti 1.5 eV too high. So a change in the barrier for electrons between insulators was no better than predicting none.", "caveats": ["By our own rule, a cell is partly crystallised if its cations' strongest Bragg peak is over half a perfect crystal's. Glassy ones have 0.15 to 0.4 of it, and some lie between.", "The hybrid's gaps of these glasses can miss those of real films by about 2 eV either way. Silica's is 9.9 eV against a measured 8.9 (Afanas'ev and Stesmans, 2000), and MgO's barriers on GaN are 2.3 eV for holes and 0.1 for electrons, against a measured 1.2 and 2.8 (Supardan and colleagues, 2019)."], "quench_ps": 13.8, "partly_crystallised": false, "strongest_bragg_peak_of_the_cations": 0.325, "barriers_ev": {"electrons": -0.848, "holes": 2.064}, "r2scan_gap_at_one_k_point_ev": 1.379, "largest_force_left_ev_angstrom": 0.176, "structure_from_learned_potential": {"lattice_angstrom": [[9.228, 5.328, 0.0], [-9.228, 5.328, 0.0], [0.0, 0.0, 52.219]], "sites_fractional": [["Si", 0.9962, 0.4969, 0.5257], ["Si", 0.1694, 0.8378, 0.5263], ["Si", 0.0037, 0.0013, 0.5264], ["Si", 0.1641, 0.3313, 0.5259], ["Si", 0.3313, 0.6708, 0.5254], ["Si", 0.3355, 0.1715, 0.5263], ["Si", 0.4958, 0.5027, 0.5261], ["Si", 0.67, 0.8342, 0.526], ["Si", 0.5078, 0.0023, 0.5258], ["Si", 0.6653, 0.3369, 0.5252], ["Si", 0.8348, 0.6686, 0.5267], ["Si", 0.8351, 0.1673, 0.5164], ["C", 0.163, 0.6669, 0.5134], ["C", 0.3391, 0.0038, 0.514], ["C", 0.1671, 0.1671, 0.5133], ["C", 0.3291, 0.5008, 0.5133], ["C", 0.5033, 0.8349, 0.5132], ["C", 0.4997, 0.3368, 0.5131], ["C", 0.6675, 0.6676, 0.5137], ["C", 0.8359, 1.0, 0.5127], ["C", 0.6686, 0.1703, 0.5123], ["C", 0.8329, 0.5018, 0.5133], ["C", 0.0007, 0.8348, 0.5136], ["C", 0.0016, 0.3348, 0.5119], ["Si", 0.1657, 0.667, 0.4772], ["Si", 0.334, 0.0003, 0.4774], ["Si", 0.1673, 0.1666, 0.4771], ["Si", 0.3328, 0.5, 0.4772], ["Si", 0.5, 0.8329, 0.4771], ["Si", 0.4997, 0.3343, 0.4771], ["Si", 0.6664, 0.6663, 0.4773], ["Si", 0.8339, 0.9987, 0.476], ["Si", 0.6657, 0.1672, 0.4758], ["Si", 0.8333, 0.5013, 0.4771], ["Si", 0.0003, 0.8334, 0.4773], ["Si", 0.0015, 0.3348, 0.4757], ["C", 0.1667, 0.5, 0.4646], ["C", 0.3333, 0.8333, 0.4646], ["C", 0.1667, 1.0, 0.4646], ["C", 0.3333, 0.3333, 0.4646], ["C", 0.5, 0.6667, 0.4646], ["C", 0.5, 0.1667, 0.4646], ["C", 0.6667, 0.5, 0.4646], ["C", 0.8333, 0.8333, 0.4646], ["C", 0.6667, 1.0, 0.4646], ["C", 0.8333, 0.3333, 0.4646], ["C", 0.0, 0.6667, 0.4646], ["C", 0.0, 0.1667, 0.4646], ["Si", 0.1667, 0.5, 0.4284], ["Si", 0.3333, 0.8333, 0.4284], ["Si", 0.1667, 1.0, 0.4284], ["Si", 0.3333, 0.3333, 0.4284], ["Si", 0.5, 0.6667, 0.4284], ["Si", 0.5, 0.1667, 0.4284], ["Si", 0.6667, 0.5, 0.4284], ["Si", 0.8333, 0.8333, 0.4284], ["Si", 0.6667, 1.0, 0.4284], ["Si", 0.8333, 0.3333, 0.4284], ["Si", 0.0, 0.6667, 0.4284], ["Si", 0.0, 0.1667, 0.4284], ["C", 0.1667, 0.6667, 0.4163], ["C", 0.3333, 0.0, 0.4163], ["C", 0.1667, 0.1667, 0.4163], ["C", 0.3333, 0.5, 0.4163], ["C", 0.5, 0.8333, 0.4163], ["C", 0.5, 0.3333, 0.4163], ["C", 0.6667, 0.6667, 0.4163], ["C", 0.8333, 0.0, 0.4163], ["C", 0.6667, 0.1667, 0.4163], ["C", 0.8333, 0.5, 0.4163], ["C", 0.0, 0.8333, 0.4163], ["C", 0.0, 0.3333, 0.4163], ["Si", 0.1667, 0.6667, 0.3801], ["Si", 0.3333, 0.0, 0.3801], ["Si", 0.1667, 0.1667, 0.3801], ["Si", 0.3333, 0.5, 0.3801], ["Si", 0.5, 0.8333, 0.3801], ["Si", 0.5, 0.3333, 0.3801], ["Si", 0.6667, 0.6667, 0.3801], ["Si", 0.8333, 0.0, 0.3801], ["Si", 0.6667, 0.1667, 0.3801], ["Si", 0.8333, 0.5, 0.3801], ["Si", 0.0, 0.8333, 0.3801], ["Si", 0.0, 0.3333, 0.3801], ["C", 1.0, 0.5, 0.3682], ["C", 0.1667, 0.8333, 0.3682], ["C", 0.0, 0.0, 0.3682], ["C", 0.1667, 0.3333, 0.3682], ["C", 0.3333, 0.6667, 0.3682], ["C", 0.3333, 0.1667, 0.3682], ["C", 0.5, 0.5, 0.3682], ["C", 0.6667, 0.8333, 0.3682], ["C", 0.5, 1.0, 0.3682], ["C", 0.6667, 0.3333, 0.3682], ["C", 0.8333, 0.6667, 0.3682], ["C", 0.8333, 0.1667, 0.3682], ["Si", 1.0, 0.5, 0.3319], ["Si", 0.1667, 0.8333, 0.3319], ["Si", 0.0, 0.0, 0.3319], ["Si", 0.1667, 0.3333, 0.3319], ["Si", 0.3333, 0.6667, 0.3319], ["Si", 0.3333, 0.1667, 0.3319], ["Si", 0.5, 0.5, 0.3319], ["Si", 0.6667, 0.8333, 0.3319], ["Si", 0.5, 1.0, 0.3319], ["Si", 0.6667, 0.3333, 0.3319], ["Si", 0.8333, 0.6667, 0.3319], ["Si", 0.8333, 0.1667, 0.3319], ["C", 0.1667, 0.6667, 0.3198], ["C", 0.3333, 0.0, 0.3198], ["C", 0.1667, 0.1667, 0.3198], ["C", 0.3333, 0.5, 0.3198], ["C", 0.5, 0.8333, 0.3198], ["C", 0.5, 0.3333, 0.3198], ["C", 0.6667, 0.6667, 0.3198], ["C", 0.8333, 0.0, 0.3198], ["C", 0.6667, 0.1667, 0.3198], ["C", 0.8333, 0.5, 0.3198], ["C", 0.0, 0.8333, 0.3198], ["C", 0.0, 0.3333, 0.3198], ["H", 0.1667, 0.6667, 0.2994], ["H", 0.3333, 0.0, 0.2994], ["H", 0.1667, 0.1667, 0.2994], ["H", 0.3333, 0.5, 0.2994], ["H", 0.5, 0.8333, 0.2994], ["H", 0.5, 0.3333, 0.2994], ["H", 0.6667, 0.6667, 0.2994], ["H", 0.8333, 0.0, 0.2994], ["H", 0.6667, 0.1667, 0.2994], ["H", 0.8333, 0.5, 0.2994], ["H", 0.0, 0.8333, 0.2994], ["H", 0.0, 0.3333, 0.2994], ["Si", 0.006, 0.5014, 0.9975], ["Si", 0.1641, 0.8379, 0.9982], ["Si", 0.9982, 0.0029, 0.9982], ["Si", 0.1731, 0.3342, 0.9968], ["Si", 0.3341, 0.6711, 0.0071], ["Si", 0.3307, 0.1648, 0.999], ["Si", 0.5024, 0.5025, 0.0102], ["Si", 0.6678, 0.8322, 0.9976], ["Si", 0.4985, 0.9987, 0.9984], ["Si", 0.6672, 0.3304, 0.9983], ["Si", 0.8253, 0.655, 0.9988], ["Si", 0.8362, 0.1715, 0.9974], ["C", 0.1671, 0.6703, 0.0118], ["C", 0.3331, 0.0003, 0.0117], ["C", 0.1674, 0.1679, 0.0115], ["C", 0.3332, 0.5023, 0.0126], ["C", 0.5031, 0.8348, 0.0118], ["C", 0.5001, 0.3334, 0.012], ["C", 0.6685, 0.6694, 0.0131], ["C", 0.8307, 0.0005, 0.0109], ["C", 0.6655, 0.1652, 0.0112], ["C", 0.835, 0.4955, 0.0113], ["C", 0.9937, 0.83, 0.0107], ["C", 0.0066, 0.3358, 0.0105], ["Si", 0.1656, 0.6675, 0.0485], ["Si", 0.3327, 0.0002, 0.0476], ["Si", 0.1655, 0.166, 0.0475], ["Si", 0.3316, 0.4993, 0.0497], ["Si", 0.5018, 0.8353, 0.0486], ["Si", 0.5004, 0.3319, 0.0489], ["Si", 0.6691, 0.669, 0.0492], ["Si", 0.8331, 0.0007, 0.0471], ["Si", 0.6671, 0.1669, 0.0473], ["Si", 0.8342, 0.4985, 0.0474], ["Si", 0.999, 0.833, 0.0472], ["Si", 0.0004, 0.3327, 0.0469], ["C", 0.1667, 0.5, 0.0602], ["C", 0.3333, 0.8333, 0.0602], ["C", 0.1667, 1.0, 0.0602], ["C", 0.3333, 0.3333, 0.0602], ["C", 0.5, 0.6667, 0.0602], ["C", 0.5, 0.1667, 0.0602], ["C", 0.6667, 0.5, 0.0602], ["C", 0.8333, 0.8333, 0.0602], ["C", 0.6667, 1.0, 0.0602], ["C", 0.8333, 0.3333, 0.0602], ["C", 0.0, 0.6667, 0.0602], ["C", 0.0, 0.1667, 0.0602], ["Si", 0.1667, 0.5, 0.0964], ["Si", 0.3333, 0.8333, 0.0964], ["Si", 0.1667, 1.0, 0.0964], ["Si", 0.3333, 0.3333, 0.0964], ["Si", 0.5, 0.6667, 0.0964], ["Si", 0.5, 0.1667, 0.0964], ["Si", 0.6667, 0.5, 0.0964], ["Si", 0.8333, 0.8333, 0.0964], ["Si", 0.6667, 1.0, 0.0964], ["Si", 0.8333, 0.3333, 0.0964], ["Si", 0.0, 0.6667, 0.0964], ["Si", 0.0, 0.1667, 0.0964], ["C", 0.1667, 0.6667, 0.1085], ["C", 0.3333, 0.0, 0.1085], ["C", 0.1667, 0.1667, 0.1085], ["C", 0.3333, 0.5, 0.1085], ["C", 0.5, 0.8333, 0.1085], ["C", 0.5, 0.3333, 0.1085], ["C", 0.6667, 0.6667, 0.1085], ["C", 0.8333, 0.0, 0.1085], ["C", 0.6667, 0.1667, 0.1085], ["C", 0.8333, 0.5, 0.1085], ["C", 0.0, 0.8333, 0.1085], ["C", 0.0, 0.3333, 0.1085], ["Si", 0.1667, 0.6667, 0.1447], ["Si", 0.3333, 0.0, 0.1447], ["Si", 0.1667, 0.1667, 0.1447], ["Si", 0.3333, 0.5, 0.1447], ["Si", 0.5, 0.8333, 0.1447], ["Si", 0.5, 0.3333, 0.1447], ["Si", 0.6667, 0.6667, 0.1447], ["Si", 0.8333, 0.0, 0.1447], ["Si", 0.6667, 0.1667, 0.1447], ["Si", 0.8333, 0.5, 0.1447], ["Si", 0.0, 0.8333, 0.1447], ["Si", 0.0, 0.3333, 0.1447], ["C", 1.0, 0.5, 0.1566], ["C", 0.1667, 0.8333, 0.1566], ["C", 0.0, 0.0, 0.1566], ["C", 0.1667, 0.3333, 0.1566], ["C", 0.3333, 0.6667, 0.1566], ["C", 0.3333, 0.1667, 0.1566], ["C", 0.5, 0.5, 0.1566], ["C", 0.6667, 0.8333, 0.1566], ["C", 0.5, 1.0, 0.1566], ["C", 0.6667, 0.3333, 0.1566], ["C", 0.8333, 0.6667, 0.1566], ["C", 0.8333, 0.1667, 0.1566], ["Si", 1.0, 0.5, 0.1929], ["Si", 0.1667, 0.8333, 0.1929], ["Si", 0.0, 0.0, 0.1929], ["Si", 0.1667, 0.3333, 0.1929], ["Si", 0.3333, 0.6667, 0.1929], ["Si", 0.3333, 0.1667, 0.1929], ["Si", 0.5, 0.5, 0.1929], ["Si", 0.6667, 0.8333, 0.1929], ["Si", 0.5, 1.0, 0.1929], ["Si", 0.6667, 0.3333, 0.1929], ["Si", 0.8333, 0.6667, 0.1929], ["Si", 0.8333, 0.1667, 0.1929], ["C", 0.1667, 0.6667, 0.2049], ["C", 0.3333, 0.0, 0.2049], ["C", 0.1667, 0.1667, 0.2049], ["C", 0.3333, 0.5, 0.2049], ["C", 0.5, 0.8333, 0.2049], ["C", 0.5, 0.3333, 0.2049], ["C", 0.6667, 0.6667, 0.2049], ["C", 0.8333, 0.0, 0.2049], ["C", 0.6667, 0.1667, 0.2049], ["C", 0.8333, 0.5, 0.2049], ["C", 0.0, 0.8333, 0.2049], ["C", 0.0, 0.3333, 0.2049], ["H", 0.1667, 0.6667, 0.2254], ["H", 0.3333, 0.0, 0.2254], ["H", 0.1667, 0.1667, 0.2254], ["H", 0.3333, 0.5, 0.2254], ["H", 0.5, 0.8333, 0.2254], ["H", 0.5, 0.3333, 0.2254], ["H", 0.6667, 0.6667, 0.2254], ["H", 0.8333, 0.0, 0.2254], ["H", 0.6667, 0.1667, 0.2254], ["H", 0.8333, 0.5, 0.2254], ["H", 0.0, 0.8333, 0.2254], ["H", 0.0, 0.3333, 0.2254], ["Sr", 0.7596, 0.0107, 0.9352], ["Sr", 0.2989, 0.507, 0.5841], ["O", 0.89, 0.7665, 0.8378], ["O", 0.5552, 0.2348, 0.8394], ["O", 0.3336, 0.179, 0.5573], ["O", 0.4291, 0.969, 0.7278], ["Sr", 0.5016, 0.198, 0.7028], ["Sr", 0.0576, 0.6554, 0.5856], ["O", 0.6426, 0.71, 0.6075], ["O", 0.6579, 0.1662, 0.9171], ["O", 0.4844, 0.5063, 0.5569], ["O", 0.1951, 0.8318, 0.7843], ["O", 0.3295, 0.6863, 0.5561], ["O", 0.9933, 0.6616, 0.9122], ["O", 0.9966, 0.5872, 0.6755], ["Sr", 0.3617, 0.2569, 0.8207], ["O", 0.2222, 0.9996, 0.8354], ["Sr", 0.9406, 0.8039, 0.9422], ["O", 0.8415, 0.7161, 0.7832], ["Sr", 0.7713, 0.6682, 0.706], ["O", 0.2233, 0.3599, 0.9674], ["Lu", 0.0502, 0.8807, 0.8092], ["O", 0.5359, 0.4922, 0.8057], ["O", 0.9954, 0.9982, 0.5574], ["O", 0.7869, 0.3933, 0.6132], ["Sr", 0.0571, 0.2867, 0.7673], ["Sr", 0.2157, 0.743, 0.9328], ["Sr", 0.1606, 0.5067, 0.6502], ["O", 0.8862, 0.147, 0.7346], ["O", 0.6569, 0.8117, 0.9673], ["Sr", 0.7987, 0.2456, 0.5775], ["Sr", 0.6763, 0.1663, 0.7635], ["Sr", 0.9743, 0.6125, 0.7624], ["O", 0.3471, 0.1783, 0.9685], ["O", 0.9594, 0.9787, 0.9105], ["Sr", 0.891, 0.3645, 0.7058], ["O", 0.3833, 0.7231, 0.6745], ["Lu", 0.8462, 0.8413, 0.5858], ["O", 0.7103, 0.4103, 0.7261], ["O", 0.2792, 0.2974, 0.7394], ["O", 0.8777, 0.377, 0.7832], ["Sr", 0.5286, 0.6316, 0.6473], ["Sr", 0.1756, 0.1618, 0.9344], ["O", 0.2613, 0.6865, 0.6147], ["Sr", 0.3663, 0.024, 0.5828], ["Sr", 0.1575, 0.1685, 0.5882], ["O", 0.2524, 0.0705, 0.68], ["Sr", 0.0897, 0.1224, 0.7083], ["O", 0.157, 0.5816, 0.734], ["Sr", 0.7571, 0.0119, 0.6426], ["O", 0.0285, 0.5234, 0.9673], ["O", 0.9547, 0.7626, 0.6134], ["Sr", 0.519, 0.828, 0.5858], ["O", 0.5886, 0.9235, 0.7872], ["Lu", 0.4765, 0.1244, 0.941], ["O", 0.9328, 0.0317, 0.613], ["Sr", 0.495, 0.1726, 0.8844], ["O", 0.7789, 0.6192, 0.9692], ["Sr", 0.4363, 0.0047, 0.8154], ["Sr", 0.251, 0.0517, 0.7578], ["O", 0.159, 0.8408, 0.9678], ["O", 0.5627, 0.011, 0.6183], ["O", 0.1752, 0.8483, 0.5572], ["Sr", 0.5927, 0.9057, 0.7028], ["O", 0.5828, 0.6959, 0.7288], ["Sr", 0.8292, 0.5758, 0.6438], ["O", 0.839, 0.1883, 0.967], ["Sr", 0.8358, 0.8998, 0.7573], ["O", 0.0005, 0.8543, 0.7257], ["O", 0.6621, 0.3267, 0.5561], ["O", 0.4726, 0.1954, 0.7814], ["O", 0.1422, 0.3204, 0.5566], ["O", 0.1843, 0.3296, 0.6788], ["Sr", 0.346, 0.8781, 0.6434], ["O", 0.6945, 0.8492, 0.5567], ["Sr", 0.6834, 0.7365, 0.8147], ["Sr", 0.7379, 0.4359, 0.8166], ["O", 0.4903, 0.9787, 0.9679], ["O", 0.2954, 0.4038, 0.6257], ["O", 0.6725, 0.1448, 0.6776], ["O", 0.9805, 0.4664, 0.5562], ["O", 0.3117, 0.9832, 0.9139], ["Sr", 0.3759, 0.7845, 0.7614], ["O", 0.6451, 0.3225, 0.9675], ["O", 0.4528, 0.3008, 0.9191], ["O", 0.5399, 0.4042, 0.6612], ["O", 0.8369, 0.6697, 0.5584], ["Sr", 0.5386, 0.4418, 0.7604], ["O", 0.0008, 0.0153, 0.9677], ["O", 0.7718, 0.821, 0.6684], ["O", 0.0595, 0.0582, 0.7853], ["Lu", 0.3144, 0.2685, 0.6533], ["Sr", 0.1746, 0.7853, 0.7047], ["Sr", 0.0353, 0.9403, 0.6444], ["O", 0.3015, 0.1069, 0.6247], ["Sr", 0.515, 0.4557, 0.9525], ["O", 0.5424, 0.0191, 0.5565], ["Sr", 0.3235, 0.516, 0.7126], ["Sr", 0.6426, 0.4859, 0.5846], ["Sr", 0.8449, 0.4048, 0.9362], ["Sr", 0.5967, 0.2243, 0.639], ["Sr", 0.0363, 0.8574, 0.879]]}, "structure_after_r2scan": {"lattice_angstrom": [[9.228, 5.328, 0.0], [-9.228, 5.328, 0.0], [0.0, 0.0, 52.219]], "sites_fractional": [["Si", 0.9946, 0.4949, 0.5253], ["Si", 0.1693, 0.8372, 0.5262], ["Si", 0.0026, 0.9999, 0.5259], ["Si", 0.1632, 0.3296, 0.5258], ["Si", 0.3288, 0.6675, 0.5254], ["Si", 0.335, 0.1711, 0.5261], ["Si", 0.4968, 0.5021, 0.526], ["Si", 0.6689, 0.8324, 0.5255], ["Si", 0.5074, 0.0008, 0.5254], ["Si", 0.6645, 0.335, 0.5248], ["Si", 0.8341, 0.6668, 0.5261], ["Si", 0.8346, 0.1661, 0.5159], ["C", 0.1622, 0.6659, 0.5135], ["C", 0.3386, 0.0033, 0.514], ["C", 0.1664, 0.166, 0.5133], ["C", 0.3291, 0.4993, 0.5135], ["C", 0.5013, 0.8323, 0.5133], ["C", 0.4994, 0.336, 0.5131], ["C", 0.6673, 0.6665, 0.5134], ["C", 0.8349, 0.9988, 0.5126], ["C", 0.6681, 0.1689, 0.512], ["C", 0.8319, 0.5002, 0.513], ["C", 0.0005, 0.8338, 0.5135], ["C", 0.0012, 0.3335, 0.5118], ["Si", 0.1654, 0.6668, 0.4772], ["Si", 0.334, 0.0002, 0.4774], ["Si", 0.1673, 0.1664, 0.4771], ["Si", 0.3327, 0.4995, 0.4773], ["Si", 0.4995, 0.8322, 0.4771], ["Si", 0.4997, 0.3343, 0.4771], ["Si", 0.6662, 0.666, 0.4772], ["Si", 0.8337, 0.9986, 0.4758], ["Si", 0.6659, 0.1671, 0.4756], ["Si", 0.833, 0.501, 0.477], ["Si", 0.0005, 0.8332, 0.4773], ["Si", 0.0014, 0.3344, 0.4756], ["C", 0.1667, 0.5, 0.4646], ["C", 0.3333, 0.8333, 0.4646], ["C", 0.1667, 1.0, 0.4646], ["C", 0.3333, 0.3333, 0.4646], ["C", 0.5, 0.6667, 0.4646], ["C", 0.5, 0.1667, 0.4646], ["C", 0.6667, 0.5, 0.4646], ["C", 0.8333, 0.8333, 0.4646], ["C", 0.6667, 1.0, 0.4646], ["C", 0.8333, 0.3333, 0.4646], ["C", 0.0, 0.6667, 0.4646], ["C", 0.0, 0.1667, 0.4646], ["Si", 0.1667, 0.5, 0.4284], ["Si", 0.3333, 0.8333, 0.4284], ["Si", 0.1667, 1.0, 0.4284], ["Si", 0.3333, 0.3333, 0.4284], ["Si", 0.5, 0.6667, 0.4284], ["Si", 0.5, 0.1667, 0.4284], ["Si", 0.6667, 0.5, 0.4284], ["Si", 0.8333, 0.8333, 0.4284], ["Si", 0.6667, 1.0, 0.4284], ["Si", 0.8333, 0.3333, 0.4284], ["Si", 0.0, 0.6667, 0.4284], ["Si", 0.0, 0.1667, 0.4284], ["C", 0.1667, 0.6667, 0.4163], ["C", 0.3333, 0.0, 0.4163], ["C", 0.1667, 0.1667, 0.4163], ["C", 0.3333, 0.5, 0.4163], ["C", 0.5, 0.8333, 0.4163], ["C", 0.5, 0.3333, 0.4163], ["C", 0.6667, 0.6667, 0.4163], ["C", 0.8333, 0.0, 0.4163], ["C", 0.6667, 0.1667, 0.4163], ["C", 0.8333, 0.5, 0.4163], ["C", 0.0, 0.8333, 0.4163], ["C", 0.0, 0.3333, 0.4163], ["Si", 0.1667, 0.6667, 0.3801], ["Si", 0.3333, 0.0, 0.3801], ["Si", 0.1667, 0.1667, 0.3801], ["Si", 0.3333, 0.5, 0.3801], ["Si", 0.5, 0.8333, 0.3801], ["Si", 0.5, 0.3333, 0.3801], ["Si", 0.6667, 0.6667, 0.3801], ["Si", 0.8333, 0.0, 0.3801], ["Si", 0.6667, 0.1667, 0.3801], ["Si", 0.8333, 0.5, 0.3801], ["Si", 0.0, 0.8333, 0.3801], ["Si", 0.0, 0.3333, 0.3801], ["C", 1.0, 0.5, 0.3682], ["C", 0.1667, 0.8333, 0.3682], ["C", 0.0, 0.0, 0.3682], ["C", 0.1667, 0.3333, 0.3682], ["C", 0.3333, 0.6667, 0.3682], ["C", 0.3333, 0.1667, 0.3682], ["C", 0.5, 0.5, 0.3682], ["C", 0.6667, 0.8333, 0.3682], ["C", 0.5, 1.0, 0.3682], ["C", 0.6667, 0.3333, 0.3682], ["C", 0.8333, 0.6667, 0.3682], ["C", 0.8333, 0.1667, 0.3682], ["Si", 1.0, 0.5, 0.3319], ["Si", 0.1667, 0.8333, 0.3319], ["Si", 0.0, 0.0, 0.3319], ["Si", 0.1667, 0.3333, 0.3319], ["Si", 0.3333, 0.6667, 0.3319], ["Si", 0.3333, 0.1667, 0.3319], ["Si", 0.5, 0.5, 0.3319], ["Si", 0.6667, 0.8333, 0.3319], ["Si", 0.5, 1.0, 0.3319], ["Si", 0.6667, 0.3333, 0.3319], ["Si", 0.8333, 0.6667, 0.3319], ["Si", 0.8333, 0.1667, 0.3319], ["C", 0.1667, 0.6667, 0.3198], ["C", 0.3333, 0.0, 0.3198], ["C", 0.1667, 0.1667, 0.3198], ["C", 0.3333, 0.5, 0.3198], ["C", 0.5, 0.8333, 0.3198], ["C", 0.5, 0.3333, 0.3198], ["C", 0.6667, 0.6667, 0.3198], ["C", 0.8333, 0.0, 0.3198], ["C", 0.6667, 0.1667, 0.3198], ["C", 0.8333, 0.5, 0.3198], ["C", 0.0, 0.8333, 0.3198], ["C", 0.0, 0.3333, 0.3198], ["H", 0.1667, 0.6667, 0.2994], ["H", 0.3333, 0.0, 0.2994], ["H", 0.1667, 0.1667, 0.2994], ["H", 0.3333, 0.5, 0.2994], ["H", 0.5, 0.8333, 0.2994], ["H", 0.5, 0.3333, 0.2994], ["H", 0.6667, 0.6667, 0.2994], ["H", 0.8333, 0.0, 0.2994], ["H", 0.6667, 0.1667, 0.2994], ["H", 0.8333, 0.5, 0.2994], ["H", 0.0, 0.8333, 0.2994], ["H", 0.0, 0.3333, 0.2994], ["Si", 0.0071, 0.5014, 0.9982], ["Si", 0.1648, 0.838, 0.9988], ["Si", 0.9963, 0.001, 0.9981], ["Si", 0.1725, 0.334, 0.9971], ["Si", 0.334, 0.67, 0.0075], ["Si", 0.3308, 0.1636, 0.9992], ["Si", 0.5019, 0.5023, 0.0096], ["Si", 0.665, 0.8299, 0.9979], ["Si", 0.4978, 0.9965, 0.9989], ["Si", 0.6675, 0.3294, 0.9986], ["Si", 0.8252, 0.6546, 0.9989], ["Si", 0.8362, 0.1714, 0.9979], ["C", 0.1674, 0.6704, 0.0121], ["C", 0.3334, 0.0001, 0.0119], ["C", 0.1664, 0.1664, 0.0111], ["C", 0.3326, 0.501, 0.0129], ["C", 0.5024, 0.8336, 0.0122], ["C", 0.5, 0.3332, 0.0118], ["C", 0.6682, 0.6683, 0.013], ["C", 0.8298, 0.9996, 0.0107], ["C", 0.6652, 0.1642, 0.0113], ["C", 0.8352, 0.4951, 0.0113], ["C", 0.9937, 0.8298, 0.0107], ["C", 0.0062, 0.3351, 0.0108], ["Si", 0.166, 0.6677, 0.0487], ["Si", 0.3327, 0.0002, 0.0477], ["Si", 0.1651, 0.1655, 0.0473], ["Si", 0.3316, 0.4992, 0.0499], ["Si", 0.5015, 0.8349, 0.0487], ["Si", 0.5004, 0.3321, 0.0488], ["Si", 0.6689, 0.6687, 0.0491], ["Si", 0.8328, 0.0002, 0.047], ["Si", 0.667, 0.1666, 0.0474], ["Si", 0.8342, 0.4983, 0.0474], ["Si", 0.9988, 0.8329, 0.0471], ["Si", 0.0004, 0.3324, 0.0471], ["C", 0.1667, 0.5, 0.0602], ["C", 0.3333, 0.8333, 0.0602], ["C", 0.1667, 1.0, 0.0602], ["C", 0.3333, 0.3333, 0.0602], ["C", 0.5, 0.6667, 0.0602], ["C", 0.5, 0.1667, 0.0602], ["C", 0.6667, 0.5, 0.0602], ["C", 0.8333, 0.8333, 0.0602], ["C", 0.6667, 1.0, 0.0602], ["C", 0.8333, 0.3333, 0.0602], ["C", 0.0, 0.6667, 0.0602], ["C", 0.0, 0.1667, 0.0602], ["Si", 0.1667, 0.5, 0.0964], ["Si", 0.3333, 0.8333, 0.0964], ["Si", 0.1667, 1.0, 0.0964], ["Si", 0.3333, 0.3333, 0.0964], ["Si", 0.5, 0.6667, 0.0964], ["Si", 0.5, 0.1667, 0.0964], ["Si", 0.6667, 0.5, 0.0964], ["Si", 0.8333, 0.8333, 0.0964], ["Si", 0.6667, 1.0, 0.0964], ["Si", 0.8333, 0.3333, 0.0964], ["Si", 0.0, 0.6667, 0.0964], ["Si", 0.0, 0.1667, 0.0964], ["C", 0.1667, 0.6667, 0.1085], ["C", 0.3333, 0.0, 0.1085], ["C", 0.1667, 0.1667, 0.1085], ["C", 0.3333, 0.5, 0.1085], ["C", 0.5, 0.8333, 0.1085], ["C", 0.5, 0.3333, 0.1085], ["C", 0.6667, 0.6667, 0.1085], ["C", 0.8333, 0.0, 0.1085], ["C", 0.6667, 0.1667, 0.1085], ["C", 0.8333, 0.5, 0.1085], ["C", 0.0, 0.8333, 0.1085], ["C", 0.0, 0.3333, 0.1085], ["Si", 0.1667, 0.6667, 0.1447], ["Si", 0.3333, 0.0, 0.1447], ["Si", 0.1667, 0.1667, 0.1447], ["Si", 0.3333, 0.5, 0.1447], ["Si", 0.5, 0.8333, 0.1447], ["Si", 0.5, 0.3333, 0.1447], ["Si", 0.6667, 0.6667, 0.1447], ["Si", 0.8333, 0.0, 0.1447], ["Si", 0.6667, 0.1667, 0.1447], ["Si", 0.8333, 0.5, 0.1447], ["Si", 0.0, 0.8333, 0.1447], ["Si", 0.0, 0.3333, 0.1447], ["C", 1.0, 0.5, 0.1566], ["C", 0.1667, 0.8333, 0.1566], ["C", 0.0, 0.0, 0.1566], ["C", 0.1667, 0.3333, 0.1566], ["C", 0.3333, 0.6667, 0.1566], ["C", 0.3333, 0.1667, 0.1566], ["C", 0.5, 0.5, 0.1566], ["C", 0.6667, 0.8333, 0.1566], ["C", 0.5, 1.0, 0.1566], ["C", 0.6667, 0.3333, 0.1566], ["C", 0.8333, 0.6667, 0.1566], ["C", 0.8333, 0.1667, 0.1566], ["Si", 1.0, 0.5, 0.1929], ["Si", 0.1667, 0.8333, 0.1929], ["Si", 0.0, 0.0, 0.1929], ["Si", 0.1667, 0.3333, 0.1929], ["Si", 0.3333, 0.6667, 0.1929], ["Si", 0.3333, 0.1667, 0.1929], ["Si", 0.5, 0.5, 0.1929], ["Si", 0.6667, 0.8333, 0.1929], ["Si", 0.5, 1.0, 0.1929], ["Si", 0.6667, 0.3333, 0.1929], ["Si", 0.8333, 0.6667, 0.1929], ["Si", 0.8333, 0.1667, 0.1929], ["C", 0.1667, 0.6667, 0.2049], ["C", 0.3333, 0.0, 0.2049], ["C", 0.1667, 0.1667, 0.2049], ["C", 0.3333, 0.5, 0.2049], ["C", 0.5, 0.8333, 0.2049], ["C", 0.5, 0.3333, 0.2049], ["C", 0.6667, 0.6667, 0.2049], ["C", 0.8333, 0.0, 0.2049], ["C", 0.6667, 0.1667, 0.2049], ["C", 0.8333, 0.5, 0.2049], ["C", 0.0, 0.8333, 0.2049], ["C", 0.0, 0.3333, 0.2049], ["H", 0.1667, 0.6667, 0.2254], ["H", 0.3333, 0.0, 0.2254], ["H", 0.1667, 0.1667, 0.2254], ["H", 0.3333, 0.5, 0.2254], ["H", 0.5, 0.8333, 0.2254], ["H", 0.5, 0.3333, 0.2254], ["H", 0.6667, 0.6667, 0.2254], ["H", 0.8333, 0.0, 0.2254], ["H", 0.6667, 0.1667, 0.2254], ["H", 0.8333, 0.5, 0.2254], ["H", 0.0, 0.8333, 0.2254], ["H", 0.0, 0.3333, 0.2254], ["Sr", 0.7692, 0.0075, 0.9377], ["Sr", 0.3033, 0.5, 0.5841], ["O", 0.8794, 0.6947, 0.8289], ["O", 0.5666, 0.2218, 0.8397], ["O", 0.3339, 0.1807, 0.5571], ["O", 0.42, 0.9358, 0.7286], ["Sr", 0.4936, 0.1644, 0.7028], ["Sr", 0.0625, 0.6518, 0.5844], ["O", 0.6428, 0.7254, 0.6093], ["O", 0.6667, 0.1607, 0.9182], ["O", 0.4903, 0.5076, 0.557], ["O", 0.1839, 0.7935, 0.7842], ["O", 0.3216, 0.6765, 0.5562], ["O", 0.02, 0.6577, 0.9141], ["O", 0.9884, 0.5468, 0.6756], ["Sr", 0.3683, 0.2319, 0.8209], ["O", 0.2283, 0.9699, 0.837], ["Sr", 0.9516, 0.7978, 0.9424], ["O", 0.7817, 0.6327, 0.7742], ["Sr", 0.7625, 0.6211, 0.7052], ["O", 0.2233, 0.3624, 0.9675], ["Lu", 0.0647, 0.852, 0.8104], ["O", 0.5155, 0.4649, 0.8056], ["O", 0.993, 0.9955, 0.5571], ["O", 0.7791, 0.3792, 0.6124], ["Sr", 0.0472, 0.2398, 0.7673], ["Sr", 0.2303, 0.7304, 0.9382], ["Sr", 0.1602, 0.4847, 0.6501], ["O", 0.8768, 0.1044, 0.7337], ["O", 0.6476, 0.8054, 0.9675], ["Sr", 0.799, 0.2405, 0.5764], ["Sr", 0.6728, 0.1369, 0.763], ["Sr", 0.9659, 0.5709, 0.7613], ["O", 0.3484, 0.1743, 0.9685], ["O", 0.9892, 0.9762, 0.9102], ["Sr", 0.8776, 0.3129, 0.7038], ["O", 0.3829, 0.6993, 0.6735], ["Lu", 0.8441, 0.8348, 0.5843], ["O", 0.7039, 0.3615, 0.7263], ["O", 0.2611, 0.2528, 0.739], ["O", 0.8783, 0.3405, 0.7826], ["Sr", 0.524, 0.6015, 0.6477], ["Sr", 0.1789, 0.1643, 0.9359], ["O", 0.2503, 0.6638, 0.6151], ["Sr", 0.3714, 0.0277, 0.5822], ["Sr", 0.1554, 0.1615, 0.5877], ["O", 0.2515, 0.0406, 0.6787], ["Sr", 0.0843, 0.0845, 0.7071], ["O", 0.1623, 0.557, 0.7343], ["Sr", 0.7331, 0.9517, 0.6392], ["O", 0.0362, 0.5254, 0.9681], ["O", 0.9467, 0.7467, 0.6119], ["Sr", 0.5138, 0.8226, 0.5842], ["O", 0.5796, 0.8918, 0.7886], ["Lu", 0.4803, 0.1193, 0.9414], ["O", 0.931, 0.0217, 0.6126], ["Sr", 0.5164, 0.1746, 0.8851], ["O", 0.7811, 0.6197, 0.9691], ["Sr", 0.4553, 0.9899, 0.8168], ["Sr", 0.2496, 0.0184, 0.7578], ["O", 0.1621, 0.8425, 0.9683], ["O", 0.5527, 0.9952, 0.618], ["O", 0.1775, 0.8497, 0.5572], ["Sr", 0.5819, 0.8718, 0.7033], ["O", 0.5747, 0.6572, 0.7265], ["Sr", 0.8343, 0.5654, 0.6437], ["O", 0.8429, 0.191, 0.9674], ["Sr", 0.836, 0.855, 0.7543], ["O", 0.9982, 0.8177, 0.7248], ["O", 0.6595, 0.3212, 0.5557], ["O", 0.4675, 0.1603, 0.7826], ["O", 0.1403, 0.3183, 0.5567], ["O", 0.1757, 0.2952, 0.6782], ["Sr", 0.3405, 0.86, 0.6432], ["O", 0.6929, 0.8454, 0.5563], ["Sr", 0.6775, 0.7072, 0.81], ["Sr", 0.751, 0.4293, 0.8164], ["O", 0.4886, 0.9728, 0.9683], ["O", 0.3053, 0.3896, 0.6257], ["O", 0.6656, 0.11, 0.6782], ["O", 0.9757, 0.4614, 0.5557], ["O", 0.3256, 0.9708, 0.9129], ["Sr", 0.366, 0.751, 0.7624], ["O", 0.6469, 0.3191, 0.9676], ["O", 0.4608, 0.2961, 0.9193], ["O", 0.5372, 0.377, 0.663], ["O", 0.8357, 0.6655, 0.5578], ["Sr", 0.5481, 0.4218, 0.7609], ["O", 0.9932, 0.0093, 0.9673], ["O", 0.7778, 0.7703, 0.6665], ["O", 0.0453, 0.0056, 0.7851], ["Lu", 0.3135, 0.2438, 0.6532], ["Sr", 0.1687, 0.7474, 0.7046], ["Sr", 0.0336, 0.9253, 0.6427], ["O", 0.2915, 0.0878, 0.6238], ["Sr", 0.5203, 0.4503, 0.9534], ["O", 0.5437, 0.0169, 0.556], ["Sr", 0.3163, 0.4772, 0.7131], ["Sr", 0.6469, 0.4793, 0.584], ["Sr", 0.8519, 0.3978, 0.9379], ["Sr", 0.6065, 0.2079, 0.64], ["Sr", 0.1006, 0.8653, 0.8848]]}, "definitions": "The barrier for holes is the channel's valence edge less the insulator's, and that for electrons is the insulator's conduction edge less the channel's. By our own rule, the glass's valence edge passes over one filled level for every 20 anions, which in oxides usually puts it 0.2 to 0.7 eV under the highest, and with nitrogen can put it further. Its conduction edge passes over up to as many empty levels that are spread over fewer than ten atoms.", "run_times": ["r²SCAN and HSE06 on the channel's crystal (8 atoms): 8 s on 16 vCPUs (Intel Xeon).", "melt, quench and vibrations of the glass with PET-MAD, 6 runs (90 atoms): 527 to 1,215 s each on 4 vCPUs (Intel Xeon).", "r²SCAN relaxation of the glass in the DFT code, 6 runs (90 atoms): 305 to 1,094 s each on 16 vCPUs (Intel Xeon).", "levels of the glass in the DFT code, once with HSE06 and twice with dielectric-dependent PBE0, 6 runs (90 atoms): 444 to 927 s each on 16 vCPUs (Intel Xeon).", "melt and quench of the insulator on the channel with PET-MAD, 10 runs (270 atoms): 503 to 1,944 s each on 16 vCPUs (AMD EPYC, Intel Xeon).", "r²SCAN relaxation of the stack in the DFT code, 10 runs (366 atoms): 303 to 903 s each on 16 vCPUs (Intel Xeon)."]}